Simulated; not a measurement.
{"formula": "ScMg3Au2", "space_group": "Pmc2_1", "property": "orbital make-up of the electronic states", "method": {"name": "r²SCAN, with Löwdin's projections of the states", "program": "our DFT code", "known_error": "In our tests on 61 crystals, our DFT code and VASP agreed within 0.05 eV on a centre and 1 point on a share nine times in ten, but another choice of orbitals often changes a share by 10 to 60% of itself, and typically moves a centre by 0.1 eV, or by 0.3 for an early metal's d and 0.7 for a metal's p."}, "notes": ["Our DFT code projects the states on free atoms' orbitals, made orthogonal by Löwdin's method, and our own script averages over energy, so counts and shares are approximate.", "A shell's centre is the mean energy of the middle 80% of its filled states, over all its element's atoms, and its marks are the means around their 10% and 90% points. Its count includes its share of the bonds, so a formally empty shell has one too.", "Energies are from the Fermi level, and states are counted down to −12 eV, or −17 for Sc 3d. A shell may have gaps between its marks, so its centre is a mean and needn't be a level. Weight in a distant band can pull a mark far out, and the centre too.", "Densities of states are of both spins, and are converged to about 5%, except beside narrow peaks and in dips. Those at the Fermi level are averaged over about 0.1 eV, so beside a steep edge they take in its tail.", "The d shell of Sc is wide enough to take in part of the neighbours' states, so its weight in the filled states and at the Fermi level can be too high.", "These states are calculated without spin–orbit coupling, which would split Au 5d."], "caution": "Some of these results are doubtful; see the notes after them.", "values": {"filled_shells": {"Sc 3d": {"electrons_per_atom": 2.0, "centre_eV": -1.91, "lower_mark_eV": -5.5, "upper_mark_eV": -0.2}, "Au 5d": {"electrons_per_atom": 9.7, "centre_eV": -5.27, "lower_mark_eV": -5.7, "upper_mark_eV": -4.8}}, "states_at_the_fermi_level_per_eV_per_atom": 0.51, "mean_states_per_eV_per_atom_in_ranges_from_the_fermi_level": {"−1.5 to 0 eV": 0.41, "−0.3 to 0 eV": 0.45, "0 to 0.3 eV": 0.55, "0 to 1.5 eV": 0.58}, "shares_at_the_fermi_level_percent": {"Sc 3d": 42, "Au 5d": 3, "the rest": 54}, "states_at_the_fermi_level_per_eV_per_atom_of_its_element": {"Sc 3d": 1.3, "Au 5d": 0.05}}, "structure": {"cell": {"a": 4.343, "b": 8.328, "c": 6.561}, "sites": [["Sc", "2a", 0, 0.0701, 0], ["Mg", "2a", 0, 0.3117, 0.3805], ["Mg", "2b", 0.5, 0.1985, 0.6796], ["Mg", "2b", 0.5, 0.4238, 0.0682], ["Au", "2a", 0, 0.3715, 0.7896], ["Au", "2b", 0.5, 0.1171, 0.277]], "relaxed_in": "r²SCAN", "starting_structure": "a calculated one from the Alexandria database"}, "ground_state": {"method": "r²SCAN", "program": "our DFT code", "energy_above_hull_meV_per_atom": 8, "magnetic_order": "none"}, "notes_on_the_results": {"notes": ["Within 1.5 eV of the Fermi level the density of states, per eV and atom and averaged over about 0.1 eV, is highest (0.79) at +1.30 eV. Within 1.5 eV of the Fermi level it is lowest (0.29) at the lower end of that range.", "The rest of the states lies in shells that aren't named, such as most elements' outer s, or in no orbital, as between the atoms. At the Fermi level it is so large that the named shells are a poor description. Most metals' empty p shells aren't projected on, so their neighbours' counts and shares take in part of that weight."]}, "run_times": {"this_property": ["Our DFT code, r²SCAN single point with density of states (12 atoms, 240 k-points, 1,200-point k-mesh for the density of states): 74 s on 16 vCPUs (AMD EPYC)."]}}